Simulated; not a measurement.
{"material": "amorphous SiO₂/largely crystalline HfO₂ with an oxide layer of 50% La and 50% Ra", "family": "dipole layers between amorphous silica and largely crystalline hafnia", "design": {"dopant": "La", "codopant": "Ra", "share": 50}, "added_cations_1e14_per_cm2": {"La": 3.63, "Ra": 3.63}, "method": "Learned potentials made this structure. NEP89 quenched the two films, and PET-MAD relaxed them, and then, with every mass set to 25 u, melted the middle of the stack at 5000 K, held it at 3200 K for 4.5 ps, cooled it to 1400 K in 9 ps and then to 100 K, and relaxed it. r²SCAN at 500 eV (PAW, Γ point, dipole correction) then relaxed it for up to 12 steps, towards 0.12 eV/Å. Atoms tagged 0 stayed where the potentials put them, and those tagged 2 moved as one body. The undoped stacks' and crystalline oxides' values were calculated beforehand in the DFT code, with the same PAW files. A threshold shift is the vacuum step of a blank, which is the same stack with a layer of HfO₂, less this stack's.", "check_against_measurements": "This method missed its check: for six elements, differences between mean shifts were 0.32 V off, where 0.25 was allowed and predicting no change gives 0.44. That supports a large change's direction, and not its size. The other quantities are unchecked. No measured shift was compared for Ra.", "limits": "There is no silicon channel, gate metal or fixed charge, and the layer was put at the interface by hand. The potentials have no explicit long-range electrostatics. PET-MAD's energies favour large dipoles more than r²SCAN's do, so it probably exaggerates differences between layers. The slab's free faces can set its gap. The melt's height is fixed by an assumed volume for each oxide, which the added thickness mostly repeats.", "note": "This is one small glass. Its step scatters from glass to glass by 0.6 to 1.2 V, depending on the layer, so only the mean of many is a prediction. A state's shares are as the DFT code divides it among the atoms, and another division would give other shares.", "zero_of_the_shifts": "The blank only adds HfO₂ to HfO₂, which should shift nothing, yet its vacuum step lies 0.26 ± 0.05 V from that of the stack with no layer, for an unknown cause. So the zero of these shifts is unsure by about that much, and those from the blank were mostly more negative than the measured ones.", "threshold_shift_of_all_cells_V": {"mean": -1.103, "standard_error": 0.084, "cells": 127, "mean_from_the_stack_with_no_layer": -0.842}, "r2SCAN": {"vacuum_step_hafnia_less_silica_eV": 0.287, "slab_gap_eV": 3.409, "highest_filled_state_shares": {"O": 0.92, "Si": 0.0, "Hf": 0.02, "La": 0.03, "Ra": 0.03}, "lowest_empty_state_shares": {"O": 0.52, "Si": 0.13, "Hf": 0.0, "La": 0.28, "Ra": 0.07}, "threshold_shift_V": -2.078, "largest_force_left_eV_per_angstrom": 0.079, "dopants": {"La": {"effective_coordination_number": 4.77, "oxygen_bond_angstrom": 2.388, "share_of_its_oxygens_on_Si": 0.6, "share_of_its_oxygens_on_Hf": 0.33}, "Ra": {"effective_coordination_number": 5.35, "oxygen_bond_angstrom": 2.737, "share_of_its_oxygens_on_Si": 0.39, "share_of_its_oxygens_on_Hf": 0.61}}, "Si_O_Si_bridges": 43, "oxygens_on_one_Si": 10, "O_O_bonds": 0}, "structure_from_the_learned_potentials": {"cell_angstrom": [10.5, 10.5, 30.0], "elements": "O O Si O Si O Si O O O O Si O Si O O Si O O O O O O Si O O O O Si O O O Si Si Si O O Si O O Si O Si O O Si Si O O Si O Si Si O Si Si O O O O O O O O O O O Si O O Si Si Hf O O Hf O Hf Hf O O O O O O Hf O Hf O O O O O Hf Hf O Hf Hf O O Hf Hf O O Hf Hf Hf O O Hf O Hf O O O O O O Hf Hf O O O Hf O Hf O O O O O O O O O O O O Hf O O O Hf Hf La O O O Ra Ra La Ra La O La O O O Ra O O O", "tags": "111000110001001010101111110011110111101001001100010100001011100110110101222222112212222211212222122111211211212111222212121211211121111121121121111111111111111111", "positions_angstrom": [[7.523, 3.273, 10.81], [3.705, 5.221, 10.18], [0.433, 7.447, 11.392], [10.055, 2.446, 9.15], [4.059, 4.326, 6.2], [10.076, 6.903, 7.992], [4.122, 5.033, 11.733], [0.444, 9.044, 11.635], [9.13, 8.247, 6.113], [6.52, 6.773, 7.955], [8.006, 0.011, 6.045], [5.201, 9.585, 10.94], [5.602, 4.932, 6.134], [1.937, 6.441, 5.892], [1.139, 7.31, 9.94], [5.473, 0.71, 6.782], [6.908, 3.692, 12.32], [7.048, 4.171, 8.187], [7.741, 4.655, 13.259], [9.766, 10.467, 7.898], [9.344, 0.362, 10.399], [5.478, 8.321, 9.958], [4.045, 0.167, 10.387], [2.954, 1.154, 9.661], [3.273, 2.734, 10.011], [9.437, 6.864, 11.748], [3.003, 5.303, 5.354], [2.064, 6.485, 7.517], [4.145, 0.423, 15.542], [6.927, 7.605, 12.486], [1.393, 4.279, 9.034], [5.294, 3.947, 11.983], [3.913, 1.186, 6.627], [7.886, 6.996, 11.311], [7.715, 4.447, 9.694], [6.33, 0.077, 11.501], [2.868, 4.33, 12.521], [9.46, 9.825, 6.408], [7.133, 5.718, 10.588], [7.665, 1.368, 8.24], [1.809, 9.397, 6.15], [8.043, 7.978, 10.015], [6.841, 5.403, 7.132], [6.835, 9.361, 8.159], [2.814, 10.207, 15.026], [0.05, 3.847, 9.803], [6.793, 7.977, 9.014], [0.389, 10.054, 5.624], [3.007, 0.001, 5.917], [5.32, 7.66, 13.055], [3.948, 2.685, 5.908], [3.001, 4.162, 9.163], [1.074, 7.456, 8.353], [0.328, 6.162, 5.587], [9.141, 1.09, 8.914], [9.542, 6.713, 6.465], [5.244, 7.661, 14.622], [3.537, 4.511, 7.681], [0.842, 4.455, 14.013], [4.566, 8.939, 12.311], [9.283, 4.806, 9.508], [3.166, 1.264, 8.072], [1.465, 8.93, 7.712], [0.43, 3.994, 11.391], [4.537, 6.392, 12.417], [2.218, 7.992, 5.388], [10.474, 0.848, 12.656], [0.268, 0.144, 11.257], [8.254, 5.712, 6.352], [1.536, 0.691, 10.333], [6.946, 0.243, 7.288], [1.282, 4.809, 12.535], [9.894, 8.823, 24.209], [2.89, 2.326, 22.64], [8.139, 4.73, 24.635], [8.142, 0.916, 23.12], [9.888, 2.328, 22.637], [4.641, 0.916, 23.123], [4.551, 5.097, 18.819], [1.225, 6.281, 21.007], [2.89, 7.574, 22.623], [1.142, 9.968, 24.641], [0.911, 8.687, 20.407], [8.145, 9.972, 24.641], [9.892, 5.047, 22.821], [6.392, 8.825, 24.213], [6.39, 10.301, 22.831], [1.143, 6.162, 23.103], [4.523, 3.761, 20.532], [6.439, 6.428, 18.851], [4.638, 9.972, 24.646], [6.418, 1.291, 18.911], [9.897, 7.574, 22.621], [2.892, 3.579, 24.221], [6.391, 3.583, 24.216], [8.139, 2.286, 24.592], [2.75, 2.702, 20.437], [9.89, 3.58, 24.219], [9.893, 10.301, 22.825], [9.945, 0.732, 19.112], [4.622, 0.179, 19.135], [8.089, 4.934, 18.993], [4.643, 2.284, 24.597], [4.691, 6.67, 20.947], [6.528, 7.584, 20.478], [1.142, 0.915, 23.119], [9.776, 2.369, 20.445], [1.316, 5.677, 16.772], [1.141, 7.526, 24.579], [9.962, 7.29, 20.504], [1.142, 4.724, 24.637], [0.763, 4.471, 18.305], [1.259, 9.524, 17.627], [3.28, 9.345, 19.807], [6.392, 5.048, 22.815], [8.144, 7.532, 24.574], [6.387, 2.327, 22.636], [2.893, 5.044, 22.823], [2.786, 7.515, 20.495], [8.142, 6.165, 23.101], [0.931, 3.609, 20.281], [4.643, 4.728, 24.637], [6.073, 9.259, 19.467], [2.891, 8.823, 24.211], [3.284, 6.707, 18.764], [8.014, 10.381, 19.097], [1.137, 2.281, 24.594], [2.784, 3.984, 18.616], [3.918, 2.068, 15.256], [9.461, 3.403, 18.601], [6.394, 7.577, 22.622], [2.828, 1.293, 18.972], [8.478, 8.614, 19.958], [1.162, 1.195, 21.024], [8.113, 6.296, 20.944], [6.648, 2.278, 13.081], [4.645, 7.531, 24.574], [8.067, 1.092, 20.946], [6.326, 2.621, 20.522], [2.891, 10.299, 22.827], [8.104, 3.646, 20.679], [4.685, 1.186, 20.934], [4.642, 6.163, 23.102], [1.35, 10.334, 19.389], [2.73, 4.113, 15.787], [8.696, 1.979, 14.848], [9.908, 6.026, 18.937], [4.63, 4.921, 16.837], [2.718, 7.824, 16.372], [0.252, 0.708, 16.052], [8.153, 0.597, 13.125], [6.488, 2.564, 16.479], [9.34, 4.193, 15.146], [8.108, 5.08, 16.883], [4.543, 1.404, 12.829], [5.466, 0.237, 14.542], [0.787, 3.161, 16.685], [6.334, 3.861, 18.812], [7.06, 7.68, 16.482], [8.132, 10.062, 17.187], [1.327, 6.442, 12.315], [4.598, 0.062, 17.064]]}, "structure_after_r2SCAN": {"cell_angstrom": [10.5, 10.5, 30.0], "elements": "O O Si O Si O Si O O O O Si O Si O O Si O O O O O O Si O O O O Si O O O Si Si Si O O Si O O Si O Si O O Si Si O O Si O Si Si O Si Si O O O O O O O O O O O Si O O Si Si Hf O O Hf O Hf Hf O O O O O O Hf O Hf O O O O O Hf Hf O Hf Hf O O Hf Hf O O Hf Hf Hf O O Hf O Hf O O O O O O Hf Hf O O O Hf O Hf O O O O O O O O O O O O Hf O O O Hf Hf La O O O Ra Ra La Ra La O La O O O Ra O O O", "tags": "111000110001001010101111110011110111101001001100010100001011100110110101222222112212222211212222122111211211212111222212121211211121111121121121111111111111111111", "positions_angstrom": [[7.565, 3.239, 10.735], [3.698, 5.207, 10.133], [0.451, 7.428, 11.384], [10.055, 2.446, 9.15], [4.059, 4.326, 6.2], [10.076, 6.903, 7.992], [4.17, 5.008, 11.67], [0.449, 9.02, 11.622], [9.13, 8.247, 6.113], [6.52, 6.773, 7.955], [8.006, 0.011, 6.045], [5.162, 9.567, 10.874], [5.602, 4.932, 6.134], [1.937, 6.441, 5.892], [1.152, 7.296, 9.927], [5.473, 0.71, 6.782], [6.962, 3.647, 12.247], [7.048, 4.171, 8.187], [7.816, 4.632, 13.129], [9.766, 10.467, 7.898], [9.327, 0.32, 10.354], [5.448, 8.296, 9.897], [3.968, 0.116, 10.33], [2.889, 1.13, 9.656], [3.219, 2.712, 10.002], [9.451, 6.855, 11.729], [3.003, 5.303, 5.354], [2.064, 6.485, 7.517], [4.218, 0.178, 15.243], [6.94, 7.612, 12.447], [1.382, 4.265, 8.949], [5.347, 3.923, 11.872], [3.913, 1.186, 6.627], [7.898, 6.97, 11.298], [7.739, 4.445, 9.674], [6.282, 0.09, 11.364], [2.921, 4.306, 12.462], [9.46, 9.825, 6.408], [7.144, 5.715, 10.541], [7.665, 1.368, 8.24], [1.809, 9.397, 6.15], [8.047, 7.966, 10.0], [6.841, 5.403, 7.132], [6.835, 9.361, 8.159], [2.956, 9.957, 14.607], [0.058, 3.853, 9.764], [6.793, 7.977, 9.014], [0.389, 10.054, 5.624], [3.007, 0.001, 5.917], [5.321, 7.651, 12.987], [3.948, 2.685, 5.908], [2.98, 4.142, 9.151], [1.074, 7.456, 8.353], [0.328, 6.162, 5.587], [9.141, 1.09, 8.914], [9.542, 6.713, 6.465], [5.216, 7.616, 14.544], [3.537, 4.511, 7.681], [0.884, 4.362, 13.933], [4.562, 8.902, 12.23], [9.3, 4.819, 9.463], [3.166, 1.264, 8.072], [1.465, 8.93, 7.712], [0.482, 3.993, 11.325], [4.591, 6.372, 12.314], [2.218, 7.992, 5.388], [10.352, 0.769, 12.671], [0.2, 0.116, 11.271], [8.254, 5.712, 6.352], [1.48, 0.699, 10.355], [6.946, 0.243, 7.288], [1.33, 4.778, 12.489], [9.887, 8.509, 23.934], [2.883, 2.012, 22.365], [8.132, 4.416, 24.361], [8.136, 0.602, 22.846], [9.882, 2.014, 22.362], [4.634, 0.602, 22.849], [4.557, 4.845, 18.662], [1.214, 6.0, 20.73], [2.884, 7.26, 22.349], [1.135, 9.654, 24.366], [0.897, 8.395, 20.056], [8.138, 9.658, 24.367], [9.886, 4.732, 22.546], [6.386, 8.51, 23.938], [6.384, 9.986, 22.556], [1.137, 5.847, 22.829], [4.516, 3.445, 20.325], [6.427, 6.13, 18.647], [4.632, 9.657, 24.371], [6.427, 0.991, 18.634], [9.89, 7.26, 22.346], [2.886, 3.265, 23.947], [6.385, 3.268, 23.942], [8.133, 1.972, 24.318], [2.755, 2.392, 20.184], [9.884, 3.266, 23.944], [9.887, 9.986, 22.55], [9.935, 0.444, 18.839], [4.628, -0.121, 18.843], [8.077, 4.645, 18.829], [4.636, 1.97, 24.322], [4.681, 6.361, 20.674], [6.528, 7.321, 20.214], [1.135, 0.601, 22.844], [9.773, 2.05, 20.188], [1.258, 5.427, 16.613], [1.135, 7.211, 24.304], [9.952, 7.028, 20.242], [1.136, 4.41, 24.362], [0.749, 4.209, 18.14], [1.288, 9.299, 17.303], [3.269, 9.072, 19.52], [6.385, 4.733, 22.541], [8.138, 7.218, 24.3], [6.38, 2.013, 22.362], [2.887, 4.73, 22.548], [2.767, 7.252, 20.226], [8.136, 5.85, 22.827], [0.933, 3.298, 20.077], [4.637, 4.414, 24.363], [6.062, 8.94, 19.122], [2.885, 8.508, 23.937], [3.268, 6.432, 18.526], [8.024, 10.083, 18.767], [1.131, 1.967, 24.319], [2.79, 3.729, 18.409], [3.903, 1.834, 14.999], [9.456, 3.142, 18.404], [6.387, 7.263, 22.348], [2.85, 1.024, 18.686], [8.445, 8.317, 19.679], [1.168, 0.878, 20.752], [8.101, 6.005, 20.686], [6.66, 2.255, 13.007], [4.639, 7.217, 24.3], [8.059, 0.775, 20.678], [6.332, 2.291, 20.267], [2.885, 9.985, 22.553], [8.103, 3.329, 20.479], [4.689, 0.859, 20.66], [4.636, 5.849, 22.827], [1.354, 10.062, 19.064], [2.733, 3.887, 15.704], [8.644, 1.806, 14.825], [9.882, 5.747, 18.716], [4.654, 4.71, 16.668], [2.811, 7.602, 16.17], [0.424, 0.447, 15.621], [7.959, 0.401, 13.291], [6.411, 2.392, 16.312], [9.406, 3.969, 15.116], [8.076, 4.805, 16.721], [4.534, 1.459, 12.682], [5.605, 0.153, 14.305], [0.799, 2.891, 16.516], [6.322, 3.586, 18.638], [7.042, 7.335, 16.366], [8.163, 9.712, 16.886], [1.351, 6.414, 12.284], [4.583, -0.214, 16.771]]}, "run_times": ["melt and quench of 2 cells with the learned potential PET-MAD, 64 runs (162 atoms): 2,928 to 5,736 s each on 4 vCPUs (AMD EPYC, Intel Xeon).", "r²SCAN relaxation, 128 runs (162 atoms): 255 to 2,929 s each on 16 vCPUs (AMD EPYC, Intel Xeon).", "HSE06 single point, 4 runs (162 atoms): 498 to 577 s each on 16 vCPUs (AMD EPYC)."]}